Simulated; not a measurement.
{"formula": "AuTiS2", "space_group": "P6_3/mmc", "property": "band gap", "method": {"name": "HSE06, without phonons or spin–orbit coupling", "program": "dft", "known_error": "In our tests on 44 magnetic insulators of 3d metals, HSE06 missed the measured gap, mostly an edge of absorption, by 0.7 eV on average, and was usually too wide."}, "notes": ["HSE06 can hold up moments and open a false gap in a compound that is really a metal, as many with one d electron or a mixed valence are.", "HSE06 with spin–orbit coupling isn't set up here for magnets.", "Spin–orbit coupling, which is left out, may change this gap.", "The remaining notes are on the crystal's structure and ground state.", "r²SCAN can choose the wrong magnetic order, or give one to a crystal that really has none."], "caution": "The crystal's structure or ground state is in some doubt; see the notes after the results.", "structure": {"cell": {"a": 3.422, "c": 15.038}, "sites": [["Au", "2a", 0, 0, 0], ["Ti", "2c", "1/3", "2/3", 0.25], ["S", "4e", 0, 0, 0.1534]], "relaxed_in": "r²SCAN", "starting_structure": "a calculated one from the Alexandria database"}, "values": {"band_gap_eV": 0.39, "gap_type": "direct", "valence_top_at": "H", "conduction_bottom_at": "H", "least_direct_gap_eV": 0.39, "band_gap_with_spin_orbit_eV": null, "sizes_of_the_largest_moments_within_atomic_spheres_μB": {"Ti": 0.69}}, "ground_state": {"method": "r²SCAN", "program": "dft", "energy_above_hull_meV_per_atom": 49, "band_gap_eV": 0.15, "band_gap_with_spin_orbit_eV": 0.17, "magnetic_order": "antiferromagnetic"}, "notes_on_the_results": {"notes": ["The conduction bands are as low at K, to within 0.01 eV.", "The remaining notes are on the crystal's structure and ground state.", "Calculated moments can open a gap as narrow as this crystal's in one that is really a metal, as r²SCAN's do in TaSe₂, though a real gap may also be wider."]}, "run_times": {"this_property": ["HSE06 single point with band energies, 3 runs (8 atoms, 72 k-points, spin-polarised): from 31 s (bands at 4 k-points) to 68 s (bands at 3 k-points) on 16 vCPUs, summing to 2.7 min.", "PBEsol+U single point, 2 runs (8 atoms, 25 k-points, spin-polarised): 8 to 12 s each on 4 vCPUs (Intel Xeon).", "PBEsol+U search for the lowest filling of the orbitals (8 atoms, 25 k-points, spin-polarised, light settings): 16 s on 4 vCPUs (Intel Xeon).", "Together these used 46 vCPU-minutes."]}}